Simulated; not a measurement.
{"formula": "Ca2InSbO6", "space_group": "P2_1/c", "property": "electric field gradients and quadrupole couplings", "method": {"name": "r²SCAN", "program": "dft", "known_error": "In our tests on 74 crystals, 83 quadrupole couplings of various elements lay typically 10% from the measured ones, and within 25% four times in five, though small ones can be far off."}, "notes": ["The gradients are for atoms at rest. Vzz is the tensor's principal value of largest size. A coupling is the size of eQVzz/h, for the isotope's tabulated quadrupole moment Q (Stone, IAEA, INDC(NDS)-0833, 2021). A site's number counts its element's sites in the structure's order.", "Spin–orbit coupling is left out, which can move the gradients at and beside In and Sb. In our tests it moved some heavy elements' by next to nothing, and Bi's in Bi₂Se₃ by over half.", "The remaining notes are on the crystal's structure and ground state.", "The gap in r²SCAN is typically 20 to 30% too narrow, by our tests."], "caution": "Some of these results are doubtful; see the notes after them.", "values": {"sites": {"Ca": {"Vzz_1e21_V_per_m2": -2.73, "asymmetry": 0.3, "isotope": "43Ca", "quadrupole_coupling_size_MHz": 2.69, "highest_NQR_line_MHz": 0.571}, "In": {"Vzz_1e21_V_per_m2": -2.1, "asymmetry": 0.8, "isotope": "115In", "quadrupole_coupling_size_MHz": 39.2, "highest_NQR_line_MHz": 6.18}, "Sb": {"Vzz_1e21_V_per_m2": -1.41, "asymmetry": 0.88, "Vzz_axis": "at 48° to its shortest bond (to O)", "isotope": "121Sb", "quadrupole_coupling_size_MHz": 18.5, "highest_NQR_line_MHz": 5.0}, "O1": {"Vzz_1e21_V_per_m2": 9.59, "asymmetry": 0.04, "isotope": "17O", "quadrupole_coupling_size_MHz": 5.93, "highest_NQR_line_MHz": 1.78}, "O2": {"Vzz_1e21_V_per_m2": 9.51, "asymmetry": 0.02, "isotope": "17O", "quadrupole_coupling_size_MHz": 5.88, "highest_NQR_line_MHz": 1.77}, "O3": {"Vzz_1e21_V_per_m2": 9.49, "asymmetry": 0.2, "isotope": "17O", "quadrupole_coupling_size_MHz": 5.87, "highest_NQR_line_MHz": 1.75}}}, "structure": {"cell": {"a": 5.521, "b": 5.712, "c": 9.638, "beta": 124.82}, "sites": [["Ca", "4e", 0.2336, 0.0548, 0.7485], ["In", "2a", 0, 0, 0], ["Sb", "2d", 0.5, 0, 0.5], ["O", "4e", 0.1559, 0.1899, 0.4479], ["O", "4e", 0.2557, 0.7121, 0.4407], ["O", "4e", 0.3677, 0.0422, 0.2613]], "relaxed_in": "r²SCAN", "starting_structure": "a calculated one from the Open Quantum Materials Database"}, "ground_state": {"method": "r²SCAN", "program": "dft", "energy_above_hull_meV_per_atom": 0, "magnetic_order": "none"}, "notes_on_the_results": {"notes": ["By Löwdin's projections, Sb's p orbital along the axis of Vzz holds 0.60 electrons, and the two across it 0.59 each on average. These counts move charge from anions to cations, so they compare only between sites with like neighbours, and to about 0.03 electron. In our tests an imbalance of under 0.2 electron followed the gradient poorly.", "Where the asymmetry is near 1, Vzz's sign and axis say little."]}, "run_times": {"this_property": ["r²SCAN single point with electric field gradients (20 atoms, 150 k-points): 10 s on 16 vCPUs (AMD EPYC).", "r²SCAN single point (20 atoms, 150 k-points): 10 s on 16 vCPUs (AMD EPYC).", "Together these used 5.3 vCPU-minutes."]}}